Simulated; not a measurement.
{"material": "amorphous SiO₂/largely crystalline HfO₂ with an oxide layer of 50% Be and 50% Cs", "family": "dipole layers between amorphous silica and largely crystalline hafnia", "design": {"dopant": "Cs", "codopant": "Be", "share": 50}, "added_cations_1e14_per_cm2": {"Be": 3.63, "Cs": 3.63}, "method": "Learned potentials made this structure. NEP89 quenched the two films, and PET-MAD relaxed them, and then, with every mass set to 25 u, melted the middle of the stack at 5000 K, held it at 3200 K for 4.5 ps, cooled it to 1400 K in 9 ps and then to 100 K, and relaxed it. r²SCAN at 500 eV (PAW, Γ point, dipole correction) then relaxed it for up to 12 steps, towards 0.12 eV/Å. Atoms tagged 0 stayed where the potentials put them, and those tagged 2 moved as one body. The undoped stacks' and crystalline oxides' values were calculated beforehand in the DFT code, with the same PAW files. A threshold shift is the vacuum step of a blank, which is the same stack with a layer of HfO₂, less this stack's.", "check_against_measurements": "This method missed its check: for six elements, differences between mean shifts were 0.32 V off, where 0.25 was allowed and predicting no change gives 0.44. That supports a large change's direction, and not its size. The other quantities are unchecked. No measured shift was compared for Be. No measured shift was compared for Cs.", "limits": "There is no silicon channel, gate metal or fixed charge, and the layer was put at the interface by hand. The potentials have no explicit long-range electrostatics. PET-MAD's energies favour large dipoles more than r²SCAN's do, so it probably exaggerates differences between layers. The slab's free faces can set its gap. The melt's height is fixed by an assumed volume for each oxide, which the added thickness mostly repeats.", "note": "This is one small glass. Its step scatters from glass to glass by 0.6 to 1.2 V, depending on the layer, so only the mean of many is a prediction. A state's shares are as the DFT code divides it among the atoms, and another division would give other shares.", "zero_of_the_shifts": "The blank only adds HfO₂ to HfO₂, which should shift nothing, yet its vacuum step lies 0.26 ± 0.05 V from that of the stack with no layer, for an unknown cause. So the zero of these shifts is unsure by about that much, and those from the blank were mostly more negative than the measured ones.", "threshold_shift_of_all_cells_V": {"mean": -1.373, "standard_error": 0.101, "cells": 124, "mean_from_the_stack_with_no_layer": -1.105}, "r2SCAN": {"vacuum_step_hafnia_less_silica_eV": 0.619, "slab_gap_eV": 3.379, "highest_filled_state_shares": {"O": 0.94, "Si": 0.0, "Hf": 0.05, "Be": 0.02, "Cs": 0.0}, "lowest_empty_state_shares": {"O": 0.69, "Si": 0.28, "Hf": 0.01, "Be": 0.0, "Cs": 0.02}, "threshold_shift_V": -1.387, "largest_force_left_eV_per_angstrom": 0.064, "dopants": {"Be": {"effective_coordination_number": 3.31, "oxygen_bond_angstrom": 1.593, "share_of_its_oxygens_on_Si": 0.17, "share_of_its_oxygens_on_Hf": 0.83}, "Cs": {"effective_coordination_number": 6.76, "oxygen_bond_angstrom": 3.161, "share_of_its_oxygens_on_Si": 0.5, "share_of_its_oxygens_on_Hf": 0.5}}, "Si_O_Si_bridges": 46, "oxygens_on_one_Si": 4, "O_O_bonds": 0}, "structure_from_the_learned_potentials": {"cell_angstrom": [10.5, 10.5, 29.0], "elements": "O Si Si O O Si Si O O Si O O O O O O Si Si O O O O O Si O O O O O Si O O Si Si Si O O O O O Si O Si O O Si O Si O O O O O O Si Si Si O Si O Si O O O O O Si Si Si O O O O O Hf O O O O O Hf O Hf O Hf O O O O Hf O O O O O Hf O Hf Hf O Hf O O Hf Hf O O O O Hf O O Hf O O Hf Hf O Hf Hf O Hf Hf O O O Hf O O O O Hf O Hf O O Hf Hf O O O O O O Be Cs O Cs Be Be O O Be Cs O Cs O O", "tags": "10001001011011011111001100001111101001110010110010011001110010110010011122221221212122121122222112222121121211221221121211111121211221122211111111111111111111", "positions_angstrom": [[2.158, 4.796, 10.138], [0.858, 0.258, 6.51], [0.683, 7.931, 6.163], [0.767, 7.976, 7.793], [5.372, 9.808, 14.231], [5.648, 7.048, 6.417], [1.409, 3.101, 6.576], [3.976, 6.748, 10.084], [6.904, 7.275, 5.365], [2.402, 1.233, 12.07], [10.284, 8.945, 12.116], [8.52, 2.298, 8.038], [3.816, 0.827, 12.723], [6.017, 0.351, 11.855], [2.857, 6.079, 7.882], [1.587, 10.42, 11.93], [1.001, 5.436, 11.213], [4.915, 10.06, 12.767], [8.301, 7.83, 11.104], [1.885, 8.886, 10.115], [10.346, 3.455, 6.317], [1.143, 9.414, 5.629], [1.753, 2.33, 13.101], [9.252, 9.109, 10.918], [4.306, 6.373, 5.761], [8.108, 4.556, 6.816], [7.948, 8.412, 7.45], [8.141, 2.042, 5.565], [8.317, 10.419, 11.058], [7.618, 2.586, 9.343], [10.349, 4.454, 10.632], [0.852, 6.961, 11.096], [4.713, 7.136, 11.517], [8.178, 8.204, 5.829], [6.812, 0.106, 10.514], [1.36, 10.481, 8.033], [1.685, 6.778, 5.635], [2.583, 2.131, 10.634], [6.161, 6.502, 11.137], [2.217, 8.043, 12.976], [8.206, 0.493, 6.118], [6.148, 6.028, 7.565], [9.147, 3.908, 11.552], [6.993, 0.261, 7.213], [1.371, 4.893, 12.708], [1.394, 8.689, 11.742], [1.627, 2.932, 8.163], [8.802, 3.104, 6.642], [9.897, 9.329, 9.464], [5.395, 8.51, 7.146], [6.852, 3.969, 9.068], [8.42, 2.734, 10.748], [6.403, 9.41, 9.473], [9.749, 0.4, 6.633], [2.838, 5.842, 6.288], [2.55, 3.214, 9.468], [7.714, 6.401, 10.784], [8.183, 5.184, 11.79], [6.639, 9.308, 7.882], [1.596, 1.596, 5.942], [0.792, 3.564, 13.467], [2.412, 4.269, 6.003], [4.101, 6.256, 12.691], [6.56, 1.438, 9.629], [9.667, 7.594, 5.639], [8.064, 9.692, 5.124], [3.432, 5.535, 9.255], [0.899, 9.18, 8.884], [7.376, 5.182, 8.134], [8.154, 6.076, 9.24], [0.744, 3.84, 15.069], [3.973, 3.966, 9.054], [4.587, 6.58, 22.065], [4.257, 8.329, 23.876], [3.108, 10.08, 23.45], [7.066, 4.83, 23.83], [8.16, 0.967, 19.691], [9.51, 8.333, 23.873], [7.108, 10.083, 21.87], [3.087, 4.52, 19.683], [0.444, 1.33, 22.343], [3.743, 6.822, 18.808], [5.701, 4.829, 22.351], [6.157, 3.385, 18.032], [3.111, 3.079, 23.447], [1.813, 4.835, 23.826], [3.613, 4.543, 16.829], [7.114, 6.574, 21.868], [7.989, 2.759, 15.687], [7.28, 2.784, 19.722], [4.584, 3.08, 22.057], [4.583, 10.082, 22.065], [9.835, 6.583, 22.06], [1.812, 1.33, 23.816], [9.509, 4.835, 23.876], [6.559, 10.048, 19.729], [1.052, 6.206, 17.904], [8.364, 6.58, 23.453], [5.699, 1.332, 22.355], [9.507, 1.326, 23.871], [8.362, 3.081, 23.458], [10.335, 0.059, 18.453], [1.859, 3.084, 21.864], [4.715, 5.037, 18.646], [7.267, 6.638, 19.69], [7.114, 3.08, 21.872], [0.164, 1.03, 16.038], [9.835, 3.084, 22.068], [0.33, 1.678, 20.267], [7.109, 4.352, 16.539], [9.829, 10.08, 22.055], [7.068, 8.33, 23.822], [9.836, 2.696, 16.445], [1.859, 10.077, 21.863], [1.863, 6.579, 21.863], [1.776, 2.944, 19.714], [9.796, 4.882, 18.68], [4.253, 1.334, 23.876], [2.788, 10.058, 19.179], [3.111, 6.579, 23.451], [6.466, 6.034, 17.905], [9.896, 8.631, 18.446], [2.049, 6.456, 19.715], [2.168, 9.956, 17.396], [0.644, 4.844, 20.221], [1.176, 8.33, 19.81], [0.45, 4.834, 22.349], [5.812, 4.996, 20.271], [1.816, 8.332, 23.82], [8.207, 4.652, 19.84], [9.092, 4.908, 16.766], [8.362, 10.079, 23.452], [7.065, 1.334, 23.831], [1.75, 5.087, 16.448], [2.942, 1.506, 19.214], [4.255, 4.826, 23.87], [0.448, 8.334, 22.345], [5.697, 8.331, 22.351], [5.692, 4.922, 15.279], [10.344, 8.809, 16.628], [9.231, 6.776, 19.165], [0.991, 3.583, 17.737], [9.757, 3.334, 12.941], [6.02, 8.165, 20.33], [4.23, 5.222, 15.499], [4.955, 8.239, 16.451], [4.671, 8.727, 11.799], [8.575, 9.933, 14.523], [9.674, 1.204, 19.257], [2.924, 6.798, 13.539], [7.856, 8.862, 18.688], [2.94, 6.024, 14.981], [0.598, 10.274, 16.945], [5.568, 3.535, 12.569], [4.714, 9.904, 18.825], [3.806, 1.415, 16.042], [5.815, 1.45, 20.275], [9.146, 2.75, 18.379]]}, "structure_after_r2SCAN": {"cell_angstrom": [10.5, 10.5, 29.0], "elements": "O Si Si O O Si Si O O Si O O O O O O Si Si O O O O O Si O O O O O Si O O Si Si Si O O O O O Si O Si O O Si O Si O O O O O O Si Si Si O Si O Si O O O O O Si Si Si O O O O O Hf O O O O O Hf O Hf O Hf O O O O Hf O O O O O Hf O Hf Hf O Hf O O Hf Hf O O O O Hf O O Hf O O Hf Hf O Hf Hf O Hf Hf O O O Hf O O O O Hf O Hf O O Hf Hf O O O O O O Be Cs O Cs Be Be O O Be Cs O Cs O O", "tags": "10001001011011011111001100001111101001110010110010011001110010110010011122221221212122121122222112222121121211221221121211111121211221122211111111111111111111", "positions_angstrom": [[2.138, 4.834, 10.113], [0.858, 0.258, 6.51], [0.683, 7.931, 6.163], [0.767, 7.976, 7.793], [5.254, 9.852, 14.214], [5.648, 7.048, 6.417], [1.409, 3.101, 6.576], [4.01, 6.758, 10.046], [6.904, 7.275, 5.365], [2.342, 1.295, 12.088], [10.229, 8.954, 12.094], [8.52, 2.298, 8.038], [3.794, 0.838, 12.577], [6.049, 0.297, 11.873], [2.857, 6.079, 7.882], [1.457, 10.523, 11.955], [0.964, 5.477, 11.173], [4.862, 10.065, 12.731], [8.231, 7.859, 11.088], [1.876, 8.969, 10.138], [10.346, 3.455, 6.317], [1.143, 9.414, 5.629], [1.782, 2.396, 13.174], [9.217, 9.111, 10.885], [4.306, 6.373, 5.761], [8.108, 4.556, 6.816], [7.948, 8.412, 7.45], [8.141, 2.042, 5.565], [8.326, 10.456, 10.965], [7.601, 2.581, 9.338], [10.326, 4.487, 10.56], [0.839, 7.002, 11.048], [4.676, 7.13, 11.522], [8.178, 8.204, 5.829], [6.796, 0.112, 10.501], [1.36, 10.481, 8.033], [1.685, 6.778, 5.635], [2.48, 2.183, 10.648], [6.134, 6.469, 11.208], [2.174, 8.16, 12.965], [8.206, 0.493, 6.118], [6.148, 6.028, 7.565], [9.154, 3.916, 11.504], [6.993, 0.261, 7.213], [1.314, 4.914, 12.656], [1.347, 8.794, 11.753], [1.627, 2.932, 8.163], [8.802, 3.104, 6.642], [9.887, 9.287, 9.436], [5.395, 8.51, 7.146], [6.852, 3.969, 9.068], [8.424, 2.735, 10.718], [6.382, 9.417, 9.46], [9.749, 0.4, 6.633], [2.838, 5.842, 6.288], [2.523, 3.243, 9.478], [7.678, 6.406, 10.802], [8.196, 5.191, 11.783], [6.639, 9.308, 7.882], [1.596, 1.596, 5.942], [0.752, 3.609, 13.465], [2.412, 4.269, 6.003], [3.964, 6.274, 12.651], [6.523, 1.452, 9.629], [9.667, 7.594, 5.639], [8.064, 9.692, 5.124], [3.434, 5.54, 9.256], [0.899, 9.18, 8.884], [7.376, 5.182, 8.134], [8.121, 6.087, 9.25], [0.559, 3.982, 15.024], [3.958, 3.969, 9.064], [4.239, 6.824, 22.005], [3.909, 8.573, 23.816], [2.761, 10.323, 23.39], [6.718, 5.074, 23.77], [7.83, 1.209, 19.618], [9.162, 8.576, 23.813], [6.761, 10.327, 21.811], [2.765, 4.739, 19.648], [0.097, 1.574, 22.284], [3.425, 7.006, 18.726], [5.354, 5.073, 22.292], [5.85, 3.606, 17.972], [2.764, 3.323, 23.388], [1.466, 5.079, 23.766], [3.325, 4.685, 16.792], [6.767, 6.818, 21.809], [7.687, 3.017, 15.601], [6.959, 3.018, 19.679], [4.237, 3.324, 21.997], [4.235, 10.326, 22.006], [9.488, 6.827, 22.0], [1.464, 1.574, 23.756], [9.161, 5.079, 23.817], [6.212, 10.291, 19.664], [0.751, 6.418, 17.843], [8.017, 6.824, 23.393], [5.352, 1.576, 22.295], [9.159, 1.569, 23.812], [8.015, 3.325, 23.398], [10.027, 0.309, 18.385], [1.511, 3.328, 21.804], [4.387, 5.224, 18.607], [6.93, 6.865, 19.643], [6.767, 3.324, 21.812], [-0.178, 1.245, 15.943], [9.487, 3.328, 22.008], [-0.021, 1.925, 20.206], [6.831, 4.603, 16.523], [9.481, 10.324, 21.995], [6.72, 8.573, 23.762], [9.531, 2.916, 16.379], [1.511, 10.321, 21.803], [1.516, 6.823, 21.804], [1.436, 3.179, 19.67], [9.473, 5.139, 18.61], [3.906, 1.578, 23.816], [2.402, 10.29, 19.106], [2.763, 6.823, 23.391], [6.142, 6.25, 17.849], [9.544, 8.891, 18.376], [1.735, 6.684, 19.659], [1.847, 10.221, 17.299], [0.311, 5.094, 20.152], [0.885, 8.575, 19.705], [0.102, 5.078, 22.289], [5.492, 5.227, 20.214], [1.468, 8.576, 23.76], [7.883, 4.895, 19.764], [8.821, 5.159, 16.672], [8.015, 10.323, 23.392], [6.718, 1.578, 23.771], [1.474, 5.278, 16.424], [2.588, 1.741, 19.16], [3.908, 5.069, 23.811], [0.101, 8.577, 22.285], [5.35, 8.575, 22.292], [5.42, 5.115, 15.24], [10.018, 9.035, 16.566], [8.889, 7.03, 19.087], [0.678, 3.807, 17.68], [9.763, 3.295, 12.864], [5.701, 8.409, 20.261], [3.952, 5.363, 15.488], [4.617, 8.419, 16.456], [4.646, 8.724, 11.769], [8.388, 10.051, 14.424], [9.344, 1.443, 19.191], [2.819, 6.882, 13.516], [7.51, 9.143, 18.582], [2.703, 6.164, 14.932], [0.28, 10.513, 16.872], [5.66, 3.506, 12.805], [4.341, 10.139, 18.779], [3.716, 1.595, 16.158], [5.478, 1.704, 20.201], [8.824, 2.996, 18.296]]}, "run_times": ["melt and quench of 2 cells with the learned potential PET-MAD, 64 runs (158 atoms): 2,095 to 4,221 s each on 4 vCPUs (AMD EPYC, Intel Xeon).", "r²SCAN relaxation, 125 runs (158 atoms): 93 to 1,151 s each on 16 vCPUs (AMD EPYC, Intel Xeon).", "HSE06 single point, 4 runs (158 atoms): 336 to 896 s each on 16 vCPUs (AMD EPYC, Intel Xeon)."]}